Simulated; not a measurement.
{"formula": "Ga2S3", "space_group": "Imm2", "property": "vacancy", "of": {"defect": "S vacancy", "site": ["S", "2a", 0, 0, 0.2434], "charge": 0}, "method": {"name": "r²SCAN supercell, relaxed in a fixed cell", "program": "dft", "known_error": "In 25 pure metals the vacancy's energy was 0.3 eV from the measured one on average and up to 1.1 eV off, and five vacancies other than O's in compounds with a gap were 0.2 to 1.1 eV too low; no alloy or metallic compound was checked, and of magnetic compounds only two oxides, whose O vacancies were 0.3 and 0.9 eV too high."}, "notes": ["It is in a supercell of 60 atoms that repeats every 10.7 Å.", "In the compound the chemical potential of S is at most its element's, and wherever it is lower, the vacancy costs less by as much.", "Only the neutral defect was calculated, though in a crystal with a gap a charged one may cost less.", "An element's sites are numbered in the order in which the structure lists them.", "The remaining notes are on the crystal's structure and ground state.", "The gap in r²SCAN is typically 20 to 30% too narrow, by our tests."], "values": {"formation_energy_with_its_atom_put_in_its_element_eV": 1.63, "the_same_with_no_atom_moved_eV": 2.69, "element_as": "orthorhombic S₈ (space group Fddd)", "change_of_net_moment_muB": 0.0}, "structure": {"cell": {"a": 3.677, "b": 11.139, "c": 5.365}, "sites": [["Ga", "4d", 0, 0.1592, 0], ["S", "2a", 0, 0, 0.2434], ["S", "4d", 0, 0.3337, 0.236]], "relaxed_in": "r²SCAN", "starting_structure": "a calculated one from the Alexandria database"}, "ground_state": {"method": "r²SCAN", "program": "dft", "energy_above_hull_meV_per_atom": 0, "magnetic_order": "none"}, "notes_on_the_results": {"notes": ["Of the sites that DFT relaxed, the cheapest is S1.", "Relaxing moves the nearest atoms: 2 Ga by 0.32 Å inwards. The only distance that shortens by 0.4 Å or more, to under 3.6 Å, is Ga–Ga, from 3.55 to 2.58 Å.", "The crystal's gap in r²SCAN is 1.95 eV, and the vacancy leaves no level deep in it, and no free electrons or holes. Its empty levels lie down to about 0.1 eV under the conduction band, and its filled levels lie in the valence band or near it, so any electrons that it frees lie that low, which doesn't rule out a deep donor.", "A learned potential (PET-OMat) gave DFT its first guess, and found no other low minimum by pushing the atoms around this vacancy. From the undistorted crystal, DFT reached the same energy. A further site was relaxed only with that potential, which puts S2 higher, though it can misrank them."]}, "run_times": {"this_property": ["The learned potential PET-OMat, relaxations of a supercell with a vacancy (59 atoms, 2 defect positions): 39 s on 16 vCPUs (AMD EPYC).", "r²SCAN relaxation in a fixed cell, 3 runs (4 k-points): from 18 s (60 atoms, 6 steps) to 20 s (59 atoms, 8 steps) on 16 vCPUs (AMD EPYC), summing to 57 s.", "r²SCAN single point, 5 runs (59 atoms): from 17 s (4 k-points, spin-polarised) to 25 s (3×3×3 k-mesh) on 16 vCPUs (AMD EPYC), summing to 98 s.", "r²SCAN single point, 3 runs: from 4 s (5 atoms, 48 k-points) to 25 s (59 atoms, 4 k-points) on 4 vCPUs, summing to 46 s.", "Together these used 55 vCPU-minutes.", "Its runs, timed or not, include those on the perfect crystal, but not any shared ones behind its element's energy."]}}